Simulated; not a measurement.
{"formula": "NbS2", "space_group": "R3m", "property": "one free layer's structure and bands, and the energy to peel it off the crystal", "of": {"layer": "kind 2 of 3"}, "method": {"name": "r²SCAN+rVV10", "program": "dft", "known_error": "In our tests its exfoliation energies lay within the wide scatter of measurements for three crystals and 35% under the one measurement for a fourth, and of gapless layers only graphene has been compared, whose work function it put 0.3 eV too low."}, "notes": ["The layer's values leave out spin–orbit coupling.", "The crystal has layers of more than one kind, which stay unlike when they are free, so the energies and the spacing are their means.", "The shortest contact between the crystal's layers is S–S.", "The layer was relaxed with about 14 Å of vacuum between its images, keeping its symmetry, and wasn't tested for distortions or unstable vibrations. Its cell is converged to about 0.3% by its stress, with any steps made between relaxations in fixed cells.", "The space group and the ground state are the bulk crystal's, as are the sizes of the errors in the later notes, though their warnings about the method hold for the layer too.", "The remaining notes are on the crystal's structure and ground state.", "r²SCAN+rVV10 can give a metal moments that are too large, or that the real one lacks, and can choose the wrong order."], "caution": "Some of these results are doubtful; see the notes after them.", "structure": {"free_layer": {"layer_group_in_its_standard_setting": "p-3m1", "cell": {"a": 3.378, "b": 3.378, "gamma": 120.0}, "columns": ["element", "x", "y", "height_Å"], "atoms": [["Nb", 0.0, 0.0, 0.0], ["S", 0.3333, 0.6667, -1.527], ["S", 0.6667, 0.3333, 1.527]], "relaxed_in": "r²SCAN+rVV10"}, "bulk_crystal": {"cell": {"a": 3.362, "c": 54.095}, "sites": [["Nb", "3a", 0, 0, 0], ["Nb", "3a", 0, 0, 0.1097], ["Nb", "3a", 0, 0, 0.5539], ["S", "3a", 0, 0, 0.1922], ["S", "3a", 0, 0, 0.3616], ["S", "3a", 0, 0, 0.6383], ["S", "3a", 0, 0, 0.7478], ["S", "3a", 0, 0, 0.8051], ["S", "3a", 0, 0, 0.9156]], "relaxed_in": "r²SCAN+rVV10", "starting_structure": "a calculated one from the Alexandria database"}}, "values": {"exfoliation_energy_meV_per_Å2": 23.9, "exfoliation_energy_meV_per_atom": 78, "exfoliation_energy_from_a_better_stacking_meV_per_Å2": 24.6, "layer_band_gap_eV": 0.0, "layer_states_at_fermi_level_per_eV_per_atom": 0.64, "layer_work_function_eV": 5.45, "layer_magnetic_order": "none", "layer_thickness_between_outermost_nuclei_Å": 3.05, "layer_strain_when_freed_percent": {"least": 0.4, "greatest": 0.5}, "layer_spacing_in_the_crystal_Å": 6.01, "shortest_contact_between_layers_Å": 3.46}, "ground_state": {"method": "r²SCAN+rVV10", "program": "dft", "energy_above_hull_meV_per_atom": 28, "magnetic_order": "antiferromagnetic"}, "notes_on_the_results": {"notes": ["Those differ slightly, which adds to the error of any difference between the runs, and can by itself fail a check.", "By an estimate from runs of rigid layers, the crystal would gain 0.7 meV/Å² by sliding its layers to another stacking.", "The crystal has moments, but this kind of layer has none when it's free.", "The remaining notes are on the crystal's structure and ground state.", "The crystal's relaxation began in space group P1 with 9 atoms in the primitive cell, and ended within 0.03 Å of the higher symmetry of space group R3m.", "The crystal lies 28 meV per atom above another structure of this formula, one from the Materials Project in space group P6_3/mmc."]}, "run_times": {"this_property": ["r²SCAN+rVV10 single point, 23 runs (spin-polarised): from 20 s (12 atoms, 85 k-points, cell with vacuum) to 6.2 min (36 atoms, 340 k-points) on 16 vCPUs (AMD EPYC), summing to 85 min.", "r²SCAN+rVV10 single point, 3 runs (cell with vacuum): from 6 s (3 atoms, 256 k-points) to 22 s (12 atoms, 27 k-points, spin-polarised) on 4 vCPUs (AMD EPYC), summing to 36 s.", "r²SCAN+rVV10 relaxation in a fixed cell, 12 runs (12 atoms, 85 k-points, cell with vacuum): from 11 s (4 steps) to 26 s (spin-polarised, 4 steps) on 16 vCPUs (AMD EPYC), summing to 3.1 min.", "r²SCAN+rVV10 single point with band energies, 2 runs (12 atoms, 27 k-points, spin-polarised, cell with vacuum): 17 s (bands at 24 k-points) and 27 s (bands at 63 k-points) on 16 vCPUs (AMD EPYC).", "r²SCAN+rVV10 single point with band energies, 2 runs (3 atoms, 256 k-points, bands at 168 k-points, cell with vacuum): 10 to 12 s each on 4 vCPUs (AMD EPYC).", "HSE06 single point with band energies, 4 runs (spin-polarised): from 38 s (12 atoms, 10 k-points, bands at 6 k-points, cell with vacuum) to 4.2 min (36 atoms, 12 k-points, bands at 10 k-points) on 32 vCPUs (AMD EPYC), summing to 9.1 min.", "PBEsol+U single point, 5 runs (6 k-points, spin-polarised): from 8 s (12 atoms, cell with vacuum) to 64 s (36 atoms) on 4 vCPUs (AMD EPYC), summing to 3.3 min.", "HSE06 single point (12 atoms, 10 k-points, spin-polarised, cell with vacuum): 21 s on 32 vCPUs (AMD EPYC).", "PBEsol+U search for the lowest filling of the orbitals (36 atoms, 6 k-points, spin-polarised, light settings): 6.3 min on 4 vCPUs (AMD EPYC).", "PBEsol+U single point, 2 runs (36 atoms, 6 k-points, spin-polarised): 71 s to 1.8 min each on 4 vCPUs (AMD EPYC).", "PBEsol+U single point (36 atoms, 6 k-points, spin-polarised): 2.2 min on 16 vCPUs (AMD EPYC).", "Together these used 30 vCPU-hours."]}}